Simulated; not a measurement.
{"material": "amorphous Hf₅₅Al₄₅ oxide", "family": "optical oxide films and glasses", "design": {"base": "Hf", "second": "Al", "second_percent": 45, "third": null, "third_percent": 0, "fourth": null, "fourth_percent": 0}, "nominal_atomic_percent": {"Al": 16.22, "Hf": 19.82, "O": 63.96}, "method": "One cell of this glass, which learned potentials quenched from the melt and DFT then relaxed. One cell's values scatter about the glass's. Springs kept the hot anions from pairing. So fast a quench leaves more disorder than a real glass has, and the composition may really crystallise or unmix. VASP then calculated the cells in r²SCAN+rVV10 at one k-point, without spin. A cell counts as relaxed if no force is over 0.15 eV/Å. A learned potential proposes how the ions follow a strain or a field, and directions in which it slides are pinned. That can leave one cell's modulus a fifth too high. The moduli are Voigt's averages, an upper bound. Neighbours are counted within 1.32 times the cation's usual distance to its three nearest anions, and their means are over the cations. The mean bond length averages each kind of bond's median. The formation energy is from the elements' crystals and molecules, whose runs had their own cutoff and k-meshes, with no correction. The electrons' responses are plain r²SCAN's. The spectrum is of independent electrons on a finer mesh, with the empty bands raised by HSE06's shift. Tauc's line is fitted where α is 30,000 to 200,000 per cm, and no gap is given where it ends well below the cells' lowest transitions. The index is at 633 nm, from ε∞ in a finite field, with that spectrum's dispersion.", "check_against_measurements": {"summary": "Against measurements on dense films and bulk glasses of oxides and oxynitrides, this method's mean error, and its root-mean-square error in a change, were: density 1% low and 5% (45 cases); Young's modulus 18% low and 21% (29 cases); index 1% high and 3% (34 cases); dielectric constant κ 3% low and 37% (76 cases); Tauc gap 13% low and 23% (31 cases, and 1 with no value). Over amorphous materials of all sorts, they were 1% high and 2% for 50 bond lengths, and 1% high and 13% for 53 coordination numbers. No formation energy or thermal conductivity was compared.", "properties": {"density": {"bar": "met", "least_change_taken_as_resolved": "12%"}, "Young's modulus": {"bar": "missed, with an error in a change of 21% (23% among films), against a bar of 11% and 64% for predicting no change", "least_change_taken_as_resolved": "26%"}, "refractive index": {"bar": "missed, with an error in a change of 4.1% among films, against a bar of 3.5% and 19% for predicting no change", "least_change_taken_as_resolved": "7%"}, "dielectric constant κ": {"bar": "missed, with an error in a change of 37% (45% among films), against a bar of 15% and 90% for predicting no change", "least_change_taken_as_resolved": "57%"}, "Tauc gap": {"bar": "missed, with an error in a change of 23%, against a bar of 9% and 39% for predicting no change", "least_change_taken_as_resolved": "26%"}, "mean bond length": {"bar": "missed, with an error in a change of 2.7% among films, against a bar of 2% and 22% for predicting no change", "least_change_taken_as_resolved": "4%"}, "mean coordination number": {"bar": "missed, with an error in a change of 13% (15% among films), against a bar of 10% and 69% for predicting no change", "least_change_taken_as_resolved": "17%"}}}, "atoms_in_the_cell": {"Al": 16, "Hf": 19, "O": 62}, "density_g_per_cm3": 6.912, "youngs_modulus_gpa": 135.627, "mean_coordination": 5.371, "mean_bond_length_angstrom": 1.982, "formation_energy_ev_per_atom": -3.503, "static_dielectric_constant": 13.637, "refractive_index": 1.916, "tauc_gap_ev": 5.717, "bulk_modulus_gpa": 121.117, "shear_modulus_gpa": 51.633, "electronic_dielectric_constant": 3.583, "hse06_gap_between_levels_at_gamma_ev": 5.364, "failures": [], "structure_from_the_learned_potential": {"cubic_cell_side_angstrom": 10.534, "positions_angstrom": {"Al": [[8.357, 1.068, 5.488], [10.511, 6.206, 8.043], [1.119, 2.698, 1.654], [4.432, 1.46, 9.863], [6.038, 3.037, 4.29], [5.591, 8.469, 1.057], [2.58, 7.577, 1.727], [9.371, 1.059, 2.402], [3.308, 9.036, 9.673], [0.48, 4.36, 5.635], [1.499, 10.135, 1.707], [4.598, 7.598, 3.833], [6.606, 6.531, 5.726], [8.518, 8.794, 5.156], [2.674, 6.548, 7.776], [3.802, 1.564, 2.538]], "Hf": [[2.913, 10.372, 7.065], [8.375, 3.569, 6.936], [0.941, 1.277, 9.221], [9.415, 4.224, 3.297], [0.785, 5.421, 0.252], [5.745, 5.056, 8.206], [6.019, 8.341, 7.988], [9.571, 9.613, 7.929], [9.568, 8.108, 2.51], [6.094, 1.145, 7.178], [7.695, 0.007, 10.401], [6.369, 10.344, 3.603], [3.451, 3.107, 7.127], [8.761, 3.47, 10.292], [3.795, 4.088, 0.59], [8.334, 6.86, 10.316], [1.408, 7.722, 4.869], [6.656, 5.523, 2.339], [3.117, 4.574, 3.95]], "O": [[9.609, 0.265, 9.539], [10.275, 10.069, 2.216], [10.044, 4.859, 7.015], [4.616, 3.873, 4.96], [6.931, 6.71, 8.918], [1.949, 1.723, 7.463], [7.161, 5.048, 6.404], [3.591, 2.859, 9.222], [4.418, 2.112, 0.963], [0.998, 10.056, 8.079], [8.613, 6.084, 3.042], [7.543, 3.853, 8.781], [5.301, 1.61, 3.493], [10.16, 4.043, 1.34], [6.264, 10.059, 1.473], [1.311, 8.162, 2.803], [8.448, 1.659, 0.911], [5.021, 9.161, 4.314], [9.595, 3.291, 5.188], [2.189, 9.337, 5.548], [7.53, 7.912, 6.279], [9.643, 7.691, 8.443], [2.498, 5.9, 1.291], [9.97, 7.906, 4.586], [4.958, 9.919, 7.43], [5.3, 6.804, 6.898], [2.145, 3.866, 5.665], [7.548, 9.57, 8.553], [6.898, 10.513, 5.614], [1.3, 6.648, 6.607], [10.196, 6.915, 1.015], [3.675, 5.116, 7.651], [4.286, 7.849, 2.091], [10.256, 2.821, 9.144], [7.89, 8.883, 3.501], [2.633, 2.995, 2.705], [9.406, 10.115, 5.937], [5.015, 8.601, 9.944], [4.172, 1.351, 6.314], [5.979, 6.528, 4.09], [3.145, 6.651, 4.255], [0.626, 5.132, 4.025], [3.109, 8.211, 8.147], [2.876, 0.144, 2.588], [4.721, 4.691, 2.388], [3.229, 0.23, 9.353], [6.091, 1.048, 9.37], [6.712, 7.167, 1.189], [7.744, 4.973, 0.705], [8.496, 8.79, 0.568], [5.49, 3.124, 7.539], [1.82, 3.667, 0.311], [8.228, 0.979, 3.696], [7.054, 2.469, 5.593], [9.629, 5.39, 9.539], [5.022, 5.105, 10.057], [1.499, 6.089, 9.037], [10.475, 2.295, 2.913], [1.216, 1.141, 0.728], [2.225, 8.841, 0.517], [7.329, 3.821, 3.316], [8.348, 1.521, 7.286]]}}, "structure_relaxed_by_dft": {"cubic_cell_side_angstrom": 10.497, "positions_angstrom": {"Al": [[8.444, 1.194, 5.43], [10.484, 6.163, 7.977], [1.101, 2.697, 1.629], [4.432, 1.463, 9.832], [5.985, 3.045, 4.307], [5.585, 8.441, 1.068], [2.575, 7.532, 1.756], [9.349, 1.025, 2.364], [3.308, 9.011, 9.653], [0.45, 4.126, 5.606], [1.474, 10.093, 1.674], [4.575, 7.593, 3.864], [6.618, 6.517, 5.698], [8.397, 8.93, 5.162], [2.67, 6.546, 7.747], [3.761, 1.562, 2.541]], "Hf": [[2.93, 10.353, 7.039], [8.326, 3.552, 6.989], [0.928, 1.301, 9.168], [9.346, 4.15, 3.272], [0.774, 5.417, 0.244], [5.719, 5.046, 8.191], [6.018, 8.305, 7.943], [9.568, 9.575, 7.878], [9.502, 8.032, 2.561], [6.139, 1.105, 7.144], [7.67, 0.01, 10.326], [6.348, 10.351, 3.567], [3.487, 3.102, 7.071], [8.72, 3.448, 10.272], [3.766, 4.07, 0.571], [8.32, 6.836, 10.267], [1.362, 7.735, 4.88], [6.608, 5.504, 2.329], [3.084, 4.578, 3.929]], "O": [[9.59, 0.269, 9.481], [10.236, 9.999, 2.194], [10.017, 4.803, 6.932], [4.58, 3.892, 4.978], [6.899, 6.681, 8.883], [1.96, 1.747, 7.431], [7.161, 5.039, 6.385], [3.635, 2.88, 9.186], [4.388, 2.099, 0.972], [1.025, 10.033, 8.055], [8.588, 6.036, 3.068], [7.479, 3.869, 8.799], [5.252, 1.632, 3.497], [10.125, 4.014, 1.333], [6.237, 10.045, 1.469], [1.271, 8.059, 2.814], [8.431, 1.645, 0.898], [5.015, 9.163, 4.316], [9.538, 3.027, 5.227], [2.191, 9.331, 5.522], [7.513, 7.908, 6.275], [9.609, 7.648, 8.413], [2.477, 5.844, 1.33], [9.885, 7.95, 4.622], [4.961, 9.879, 7.382], [5.282, 6.786, 6.841], [2.147, 3.821, 5.639], [7.527, 9.575, 8.463], [7.018, 10.434, 5.56], [1.28, 6.673, 6.611], [10.118, 6.871, 1.02], [3.665, 5.109, 7.624], [4.28, 7.814, 2.108], [10.156, 2.817, 9.033], [7.837, 8.867, 3.468], [2.6, 2.997, 2.675], [9.458, 10.171, 5.916], [5.017, 8.586, 9.917], [4.194, 1.345, 6.28], [5.962, 6.52, 4.075], [3.11, 6.643, 4.261], [0.566, 4.98, 4.037], [3.118, 8.203, 8.12], [2.839, 0.135, 2.576], [4.694, 4.653, 2.399], [3.229, 0.241, 9.324], [6.081, 1.059, 9.338], [6.724, 7.153, 1.198], [7.736, 4.947, 0.731], [8.448, 8.771, 0.498], [5.523, 3.112, 7.508], [1.786, 3.635, 0.251], [8.193, 1.005, 3.641], [7.013, 2.447, 5.579], [9.605, 5.345, 9.479], [5.003, 5.14, 10.058], [1.505, 6.076, 9.007], [10.441, 2.263, 2.894], [1.186, 1.137, 0.709], [2.216, 8.789, 0.53], [7.275, 3.805, 3.326], [8.283, 1.512, 7.298]]}}, "run_times": ["melt and quench on the learned potential PET-MAD-S 1.6, 4 runs (97 to 100 atoms): 4,028 to 4,944 s each on 4 vCPUs (AMD EPYC, Intel Xeon).", "r²SCAN+rVV10 relaxation in VASP, 6 runs (97 to 100 atoms): 232 to 399 s each on 16 vCPUs (AMD EPYC, Intel Xeon).", "r²SCAN response to a field in VASP, 4 runs (97 to 100 atoms): 766 to 1,595 s each on 16 vCPUs (AMD EPYC, Intel Xeon).", "r²SCAN+rVV10 force constants in VASP, 4 runs (97 to 100 atoms): 550 to 874 s each on 16 vCPUs (AMD EPYC, Intel Xeon).", "r²SCAN+rVV10 elastic constants in VASP, 6 runs (97 to 100 atoms): 650 to 1,843 s each on 16 vCPUs (AMD EPYC, Intel Xeon).", "HSE06 levels in VASP, 4 runs (97 to 100 atoms): 132 to 432 s each on 16 vCPUs (AMD EPYC, Intel Xeon).", "r²SCAN optical spectrum in VASP, 4 runs (97 to 100 atoms): 400 to 809 s each on 16 vCPUs (AMD EPYC, Intel Xeon).", "melt and quench on the learned potential PET-MAD-S 1.6 (with VASP's single points, to correct its pressure), 2 runs (97 to 100 atoms): 3,298 to 6,639 s each on 4 vCPUs (AMD EPYC, Intel Xeon)."]}